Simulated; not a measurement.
{"formula": "ScTiRuO6", "space_group": "P-31c", "property": "band gap", "method": {"name": "HSE06, without phonons or spin–orbit coupling", "program": "dft", "known_error": "In our one test on a magnet of a 4d or 5d metal HSE06's gap was about 2 eV wider than the measured one, and in 44 magnetic insulators of 3d metals it missed by 0.7 eV on average."}, "notes": ["Whether the gap is direct is judged in the zone of the magnetic cell, which is 4 times as large as the crystal's primitive cell and folds its bands.", "The remaining notes are on the crystal's structure and ground state.", "A non-collinear magnetic order, of which none was calculated, may be lower.", "r²SCAN can choose the wrong magnetic order, or give one to a crystal that really has none."], "caution": "The crystal's structure or ground state is in some doubt; see the notes after the results.", "structure": {"cell": {"a": 5.022, "c": 9.134}, "sites": [["Sc", "2b", 0, 0, 0], ["Ti", "2c", "1/3", "2/3", 0.25], ["Ru", "2d", "2/3", "1/3", 0.25], ["O", "12i", -0.0013, 0.3467, 0.1343]], "relaxed_in": "r²SCAN", "starting_structure": "a calculated one from the Alexandria database"}, "values": {"band_gap_eV": 2.48, "gap_type": "indirect", "least_direct_gap_eV": 2.52}, "ground_state": {"method": "r²SCAN", "program": "dft", "energy_above_hull_meV_per_atom": 13, "band_gap_eV": 1.23, "magnetic_order": "antiferromagnetic"}, "notes_on_the_results": {"notes": ["The remaining notes are on the crystal's structure and ground state.", "The ground state leaves out spin–orbit coupling, which is strong on Ru, and can change or remove the moments, and with them the order and any gap."]}, "run_times": {"this_property": ["HSE06 single point with band energies (72 atoms, 4 k-points, bands at 8 k-points, spin-polarised): 3.8 min on 32 vCPUs (AMD EPYC)."]}}